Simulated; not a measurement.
{"formula": "NiGaAlO4", "space_group": "Imma", "property": "infrared spectrum", "method": {"name": "r²SCAN+U (U = 2.4 eV on Ni), from the harmonic vibrations at Γ and the Born charges, with those charges from Berry phases, and with the electronic permittivity in HSE06", "program": "dft", "known_error": "In our tests of r²SCAN on 200 measured infrared and Raman lines of 41 crystals, half of the frequencies were within 1.6% and nine in ten within 7%, soft ones worst, but no intensity was compared with a measurement; none of those tests was on a magnet."}, "notes": ["In our tests HSE06's electronic permittivity was 5% below the measured one in MnO, and 7 to 25% below PBEsol+U's in four oxides.", "By symmetry, the optical modes are 5Ag + 2B1g + 4B2g + 4B3g, seen in Raman spectra alone; 8B1u + 6B2u + 6B3u, seen in infrared spectra alone; and 4Au, seen in neither.", "Only a few kinds of bond are examined in naming a mode's motion, so it may also stretch others.", "The lines are at their harmonic, transverse frequencies. Stability away from Γ wasn't calculated. Intensities are areas, averaged over directions and for a mole of the formula as it's written. A relative one has the largest as 100, and is null where symmetry forbids the line. Brackets give the direction of the field that is absorbed. Only the main shares of the kinetic energy are given.", "The remaining notes are on the crystal's structure and ground state.", "In our tests on oxides of divalent Mn or Ni, the gap in r²SCAN with a U was mostly too narrow, by up to 1.8 eV.", "r²SCAN+U can choose the wrong magnetic order, or give one to a crystal that really has none."], "caution": "Some of these results are doubtful; see the notes after them.", "values": {"infrared_active_lines": 20, "strongest_line_cm-1": 622, "its_intensity_km_per_mol": 602, "total_intensity_km_per_mol": 4539, "highest_polar_longitudinal_frequency_cm-1": 804, "lines": [{"frequency_cm-1": 183, "symmetry": "B3u (∥ a)", "relative_intensity": 4, "raman_active": false, "kinetic_energy": "Ni 66%, Ga 16%"}, {"frequency_cm-1": 196, "symmetry": "B3u (∥ a)", "relative_intensity": 7, "raman_active": false, "kinetic_energy": "Ni 57%, Ga 27%, O 15%"}, {"frequency_cm-1": 202, "symmetry": "Au", "relative_intensity": null, "raman_active": false, "kinetic_energy": "Ni 74%"}, {"frequency_cm-1": 210, "symmetry": "B2g", "relative_intensity": null, "raman_active": true, "kinetic_energy": "Ga 85%"}, {"frequency_cm-1": 213, "symmetry": "B3g", "relative_intensity": null, "raman_active": true, "kinetic_energy": "Ga 85%"}, {"frequency_cm-1": 217, "symmetry": "B1u (∥ c)", "relative_intensity": 6, "raman_active": false, "kinetic_energy": "Ni 38%, Ga 38%, O 17%"}, {"frequency_cm-1": 220, "symmetry": "Ag", "relative_intensity": null, "raman_active": true, "kinetic_energy": "Ga 86%"}, {"frequency_cm-1": 225, "symmetry": "B2u (∥ b)", "relative_intensity": 2, "raman_active": false, "kinetic_energy": "Ni 35%, Al 29%, Ga 22%"}, {"frequency_cm-1": 249, "symmetry": "B2u (∥ b)", "relative_intensity": 1, "raman_active": false, "kinetic_energy": "Al 47%, Ga 24%, O 23%"}, {"frequency_cm-1": 268, "symmetry": "B1u (∥ c)", "relative_intensity": 0, "raman_active": false, "kinetic_energy": "Ni 79%"}, {"frequency_cm-1": 317, "symmetry": "Au", "relative_intensity": null, "raman_active": false, "kinetic_energy": "Al 85%", "motion": "stretches Al–O"}, {"frequency_cm-1": 348, "symmetry": "B1g", "relative_intensity": null, "raman_active": true, "kinetic_energy": "O 100%", "motion": "stretches Al–O"}, {"frequency_cm-1": 363, "symmetry": "B2g", "relative_intensity": null, "raman_active": true, "kinetic_energy": "O 100%"}, {"frequency_cm-1": 377, "symmetry": "B1g", "relative_intensity": null, "raman_active": true, "kinetic_energy": "O 100%"}, {"frequency_cm-1": 378, "symmetry": "B3g", "relative_intensity": null, "raman_active": true, "kinetic_energy": "O 99%", "motion": "stretches Al–O"}, {"frequency_cm-1": 392, "symmetry": "Ag", "relative_intensity": null, "raman_active": true, "kinetic_energy": "O 99%"}, {"frequency_cm-1": 406, "symmetry": "B3u (∥ a)", "relative_intensity": 81, "raman_active": false, "kinetic_energy": "O 50%, Ni 34%"}, {"frequency_cm-1": 408, "symmetry": "B2u (∥ b)", "relative_intensity": 89, "raman_active": false, "kinetic_energy": "O 39%, Al 33%, Ni 24%", "motion": "stretches Al–O"}, {"frequency_cm-1": 411, "symmetry": "B1u (∥ c)", "relative_intensity": 50, "raman_active": false, "kinetic_energy": "Ni 45%, O 34%"}, {"frequency_cm-1": 440, "symmetry": "Au", "relative_intensity": null, "raman_active": false, "kinetic_energy": "O 88%"}, {"frequency_cm-1": 455, "symmetry": "B2u (∥ b)", "relative_intensity": 67, "raman_active": false, "kinetic_energy": "O 53%, Al 32%", "motion": "stretches Al–O"}, {"frequency_cm-1": 459, "symmetry": "B3u (∥ a)", "relative_intensity": 2, "raman_active": false, "kinetic_energy": "O 85%"}, {"frequency_cm-1": 473, "symmetry": "B3u (∥ a)", "relative_intensity": 67, "raman_active": false, "kinetic_energy": "Al 57%, O 29%"}, {"frequency_cm-1": 486, "symmetry": "B2g", "relative_intensity": null, "raman_active": true, "kinetic_energy": "O 87%", "motion": "stretches Ga–O"}, {"frequency_cm-1": 495, "symmetry": "B1u (∥ c)", "relative_intensity": 67, "raman_active": false, "kinetic_energy": "Al 63%, O 28%", "motion": "stretches Al–O"}, {"frequency_cm-1": 522, "symmetry": "B2u (∥ b)", "relative_intensity": 51, "raman_active": false, "kinetic_energy": "O 57%, Al 37%", "motion": "stretches Al–O"}, {"frequency_cm-1": 533, "symmetry": "B3g", "relative_intensity": null, "raman_active": true, "kinetic_energy": "O 90%"}, {"frequency_cm-1": 533, "symmetry": "Ag", "relative_intensity": null, "raman_active": true, "kinetic_energy": "O 90%"}, {"frequency_cm-1": 539, "symmetry": "B1u (∥ c)", "relative_intensity": 16, "raman_active": false, "kinetic_energy": "Al 63%, O 32%", "motion": "stretches Al–O"}, {"frequency_cm-1": 547, "symmetry": "Au", "relative_intensity": null, "raman_active": false, "kinetic_energy": "O 99%"}, {"frequency_cm-1": 577, "symmetry": "B3u (∥ a)", "relative_intensity": 85, "raman_active": false, "kinetic_energy": "O 83%", "motion": "stretches Ga–O and Al–O"}, {"frequency_cm-1": 585, "symmetry": "B1u (∥ c)", "relative_intensity": 3, "raman_active": false, "kinetic_energy": "O 73%, Al 25%"}, {"frequency_cm-1": 609, "symmetry": "B2g", "relative_intensity": null, "raman_active": true, "kinetic_energy": "O 98%"}, {"frequency_cm-1": 622, "symmetry": "B1u (∥ c)", "relative_intensity": 100, "raman_active": false, "kinetic_energy": "O 86%", "motion": "stretches Ga–O and Al–O"}, {"frequency_cm-1": 636, "symmetry": "Ag", "relative_intensity": null, "raman_active": true, "kinetic_energy": "O 97%", "motion": "stretches Ga–O"}, {"frequency_cm-1": 661, "symmetry": "B3g", "relative_intensity": null, "raman_active": true, "kinetic_energy": "O 96%", "motion": "stretches Ga–O and Al–O"}, {"frequency_cm-1": 662, "symmetry": "B2u (∥ b)", "relative_intensity": 45, "raman_active": false, "kinetic_energy": "O 84%", "motion": "stretches Ga–O and Al–O"}, {"frequency_cm-1": 736, "symmetry": "B1u (∥ c)", "relative_intensity": 9, "raman_active": false, "kinetic_energy": "O 96%", "motion": "stretches Ga–O and Al–O"}, {"frequency_cm-1": 750, "symmetry": "Ag", "relative_intensity": null, "raman_active": true, "kinetic_energy": "O 100%", "motion": "stretches Ga–O"}]}, "structure": {"cell": {"a": 5.703, "b": 5.795, "c": 8.182}, "sites": [["Ni", "4c", 0.25, 0.25, 0.25], ["Ga", "4e", 0, 0.25, 0.6332], ["Al", "4a", 0, 0, 0], ["O", "8h", 0, 0.0043, 0.23], ["O", "8i", 0.2283, 0.25, 0.9989]], "relaxed_in": "r²SCAN+U (U = 2.4 eV on Ni)", "starting_structure": "a calculated one, made by putting other elements into a structure from the Materials Project or the Crystallography Open Database and relaxing it with the learned potential PET-OMat"}, "ground_state": {"method": "r²SCAN+U", "program": "dft", "energy_above_hull_meV_per_atom": 0, "magnetic_order": "antiferromagnetic"}, "notes_on_the_results": {"notes": ["The second strongest line, at 408 cm⁻¹, is 89% as strong as the strongest, so a small error could make them change places.", "The Born charges, as means over directions and each element's atoms, are 1.89 for Ni, 2.98 for Ga, 3.08 for Al and −1.99 for O."]}, "run_times": {"this_property": ["r²SCAN+U finite-difference Γ-point phonons with their ground state (28 atoms, 72 k-points, spin-polarised): 5.0 min on 16 vCPUs (AMD EPYC).", "r²SCAN+U single point with Berry-phase polarisation, 16 runs (28 atoms, 100 k-points, spin-polarised): 14 to 50 s each on 16 vCPUs (AMD EPYC), summing to 8.0 min.", "HSE06 single point (28 atoms, 3×3×3 k-mesh, spin-polarised): 27 s on 16 vCPUs (AMD EPYC).", "HSE06 DFPT permittivity and Born charges with their ground state (28 atoms, 3×3×3 k-mesh, further k-points of its own for the field's response, spin-polarised): 3.2 min on 32 vCPUs (AMD EPYC).", "Together these used 5.3 vCPU-hours."]}}